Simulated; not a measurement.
{"formula": "RbCuF3", "space_group": "I4/mcm", "property": "lattice thermal conductivity", "of": {"temperature_K": 600}, "method": {"name": "the phonons' Boltzmann equation with three-phonon, four-phonon and isotope scattering but none by spins, and wave-like tunnelling between branches, on forces from r²SCAN", "program": "The DFT code, phono3py 4.13 and FourPhonon 1.3, with our own scripts for the force constants", "known_error": "In our tests near 300 K, some in PBEsol, crystals that were too anharmonic for this method or had imaginary modes came out at 0.3 to 4 times the measured value."}, "notes": ["The crystal is taken as perfectly ordered, and any mixing of its elements on one kind of site, as in a solid solution, would usually lower the conductivity, and greatly if their masses differ widely.", "The forces are those of the antiferromagnetic state that was calculated, at 0 K. Heat that the spins carry is left out, and so is their scattering of phonons. That scattering would lower the lattice's part, above all where the spins are disordered. In our test at 300 K, MnF₂, MnO and MnTe, and NiO and Fe₂O₃ with a U, came out at 0.7 to 1.4 times their measured conductivities, but Cr₂O₃ at 3.4 times.", "An element's sites are numbered in the order in which the structure lists them.", "Wavevectors q are in the reciprocal axes of the conventional cell.", "The remaining notes are on the crystal's structure and ground state.", "r²SCAN can choose the wrong magnetic order, or give one to a crystal that really has none."], "caution": "Some of these results are doubtful; see the notes after them.", "values": {"conductivity_W_per_m_K": null}, "structure": {"cell": {"a": 6.012, "c": 7.861}, "sites": [["Rb", "4a", 0, 0, 0.25], ["Cu", "4d", 0, 0.5, 0], ["F", "4b", 0, 0.5, 0.25], ["F", "8h", 0.2206, 0.7206, 0]], "relaxed_in": "r²SCAN", "starting_structure": "a calculated one from the Materials Project"}, "ground_state": {"method": "r²SCAN", "program": "dft", "energy_above_hull_meV_per_atom": 0, "magnetic_order": "antiferromagnetic"}, "notes_on_the_results": {"notes": ["The conductivity isn't settled, since in displacements as large as thermal motion's at 600 K the cubic forces are 36.4% of the harmonic ones, and we trust force constants of the lattice at rest only up to 30%. The fitted force constants give no imaginary phonon.", "Its phonons' widths are on average 9.7% of their frequencies, where we trust this perturbation theory only up to 8%. Without four-phonon scattering, whose calculated rates are unsure once they are so high, the mean width would be 6.4%. The solution itself came to 1.24 W/(m K), as a mean over directions. That and the figures below may be far off, and count as no values. In our tests, crystals that were too anharmonic mostly came out at 0.4 to 0.9 times their measured conductivities, but CuI at 4 times. The force constants were fitted to the forces in 44 randomly displaced supercells, with Born charges found by perturbation theory with PBEsol+U, on the crystal as relaxed in that, with a U of 7 eV on Cu.", "By direction, the solution came to 0.97 W/(m K) in the plane of a and b, and 1.78 along c.", "The heat capacity is 2.83 MJ/(m³ K). In displacements as large as classical thermal motion's, the cubic forces are 36% of the harmonic ones. The strongest bonds set that figure, which says little of a loosely held atom. Over all the modes, most of which carry little heat, the phonons' widths are on average 9.7% of their frequencies, and would be 6.4% without four-phonon scattering. Four-phonon collisions make 24% of the scattering of those that carry the heat.", "Half of the heat is carried by phonons below 66 cm⁻¹, and nine tenths below 300, in a spectrum that reaches 534. Half is carried by free paths of over 2.5 nm, in modes that hold 2.3% of the heat capacity. Half is carried by phonons that are faster than 2.3 km/s, and half by those that live longer than 1.1 ps. These medians follow whichever modes still carry the heat, so more scattering can raise them.", "By frequency, in steps of 50 cm⁻¹ from zero, the shares of the heat are 37, 30, 9, 8, 2, 4, 3 and 3%, with 4% above 400. By branch, counted from the lowest at each wavevector, the first 6 carry 18, 21, 22, 2, 1 and 3%, and the other 24 together 32%.", "These are the 8 modes with the largest shares of the heat on this mesh of 1,134 wavevectors, each with its number of equivalent wavevectors, its frequency, speed and lifetime, and their joint share: branch 3 at q = (1/9, 0, 1/7), ×8, 41 cm⁻¹, 4.7 km/s, 4.5 ps, 3.6%; branch 3 at q = (0, 0, 1/7), ×2, 32 cm⁻¹, 5.1 km/s, 9.8 ps, 2.7%; branch 3 at q = (1/9, 0, 0), ×4, 24 cm⁻¹, 3.9 km/s, 8.3 ps, 2.6%; branch 2 at q = (1/9, 0, 0), ×4, 16 cm⁻¹, 2.6 km/s, 14 ps, 2.0%; branch 1 at q = (1/9, 0, 1/7), ×8, 20 cm⁻¹, 2.4 km/s, 9.1 ps, 1.9%; branch 3 at q = (1/9, 1/9, 1/7), ×8, 47 cm⁻¹, 4.5 km/s, 2.6 ps, 1.7%; branch 2 at q = (1/9, 0, 1/7), ×8, 21 cm⁻¹, 2.4 km/s, 6.5 ps, 1.3%; branch 1 at q = (1/9, 0, 0), ×4, 12 cm⁻¹, 2.0 km/s, 16 ps, 1.3%. The modes nearest Γ also stand for the longer waves that the mesh misses, so their shares, and those of the lowest frequencies, depend on the mesh. The four-phonon rates are sampled at random, so the lifetime and share of a mode that is scattered mostly that way can be far off.", "It would be 27% higher without four-phonon scattering, the same with one isotope of each element, and the same by relaxation times. Tunnelling between modes gives 27% of it, or 0.33 W/(m K), which is left out of the shares of the heat above. Our own correction for the longest sound waves, which phono3py's mesh samples poorly, gives 7% of the conductivity. In grains of 100 nm, whose walls scatter every phonon, it is 1.16 W/(m K), or 94% as much. That includes 0.33 W/(m K) of tunnelling, which was calculated again with the walls' scattering added to the modes' widths. Of the heat in those grains, tunnelling aside, half is carried below 71 cm⁻¹ and nine tenths below 312, and the lowest three branches carry 59%. With tunnelling, the conductivity within such a grain is 0.91 W/(m K) along a, 0.91 along b and 1.67 along c. Tunnelling isn't calculated again for the mean values without four-phonon scattering and with one isotope of each element, but is held at 0.33 W/(m K).", "By the fitted force constants, the lowest optical mode at Γ is 93 cm⁻¹, moving the atoms mostly perpendicular to c, with 78% of its kinetic energy on Rb and 22% on F (13% on F2); and the lowest mode of the waves that double the cell, at q = (1/2, 0, 1/2), is 71 cm⁻¹, moving the atoms mostly perpendicular to c, with 60% of its kinetic energy on Rb, 21% on Cu and 19% on F (13% on F2). A mode can be low because its atoms are heavy, so these shares needn't show which atom is held most loosely.", "At 600 K its phonons are strongly damped. Heat then also shifts their frequencies, which is left out, and can change the value by a third or more.", "A separate calculation of its harmonic spectrum, by frozen waves, found no imaginary mode at its own wavevectors.", "The remaining notes are on the crystal's structure and ground state.", "Without a U, the gap in r²SCAN of a compound with moments on an open d shell can be several times too narrow."]}, "run_times": {"this_property": ["Drawing of randomly displaced supercells: 2 s on 4 vCPUs (AMD EPYC).", "r²SCAN single point, 48 runs (spin-polarised): from 17 s (60 atoms, 2×2×2 k-mesh) to 84 s (100 atoms, 12 k-points) on 16 vCPUs (AMD EPYC), summing to 28 min.", "PBEsol+U single point, 5 runs (20 atoms, spin-polarised): from 10 s (36 k-points) to 25 s (150 k-points) on 4 vCPUs (AMD EPYC), summing to 65 s.", "PBEsol+U search for the lowest filling of the orbitals, 2 runs (20 atoms, 8 k-points, spin-polarised, light settings): 8 to 20 s each on 4 vCPUs (AMD EPYC).", "PBEsol+U relaxation (20 atoms, 36 k-points, spin-polarised, 5 steps): 17 s on 4 vCPUs (AMD EPYC).", "PBEsol+U single point with band energies, 2 runs (20 atoms, 150 k-points, spin-polarised): 14 s (bands at 44 k-points) and 15 s (bands at 22 k-points) on 16 vCPUs (AMD EPYC).", "PBEsol+U single point with band energies (20 atoms, 150 k-points, bands at 9 k-points, spin-polarised): 21 s on 4 vCPUs (AMD EPYC).", "PBEsol+U DFPT permittivity and Born charges with their ground state (20 atoms, 64 k-points, further k-points of its own for the field's response, spin-polarised): 34 s on 16 vCPUs (AMD EPYC).", "phono3py and FourPhonon, phonon Boltzmann transport with three-phonon scattering and randomly sampled four-phonon processes, after a fit of force constants to given forces (10 atoms, 1,134 three-phonon q-points): 3.9 min on 16 vCPUs (AMD EPYC).", "Together these used 9.0 vCPU-hours."]}}